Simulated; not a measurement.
{"formula": "WPt2", "space_group": "I4/mmm", "property": "orbital make-up of the electronic states", "method": {"name": "r²SCAN, with Löwdin's projections of the states", "program": "our DFT code", "known_error": "In our tests on 61 crystals, our DFT code and VASP agreed within 0.05 eV on a centre and 1 point on a share nine times in ten, but another choice of orbitals often changes a share by 10 to 60% of itself, and typically moves a centre by 0.1 eV, or by 0.3 for an early metal's d and 0.7 for a metal's p."}, "notes": ["Our DFT code projects the states on free atoms' orbitals, made orthogonal by Löwdin's method, and our own script averages over energy, so counts and shares are approximate.", "A shell's centre is the mean energy of the middle 80% of its filled states, over all its element's atoms, and its marks are the means around their 10% and 90% points. Its count includes its share of the bonds, so a formally empty shell has one too.", "Energies are from the Fermi level, and states are counted down to −12 eV, or −17 for W 5d. A shell may have gaps between its marks, so its centre is a mean and needn't be a level. Weight in a distant band can pull a mark far out, and the centre too.", "Densities of states are of both spins, and are converged to about 5%, except beside narrow peaks and in dips. Those at the Fermi level are averaged over about 0.1 eV, so beside a steep edge they take in its tail.", "The rest of the states lies in shells that aren't named, such as most elements' outer s, or in no orbital, as between the atoms. Most metals' empty p shells aren't projected on, so their neighbours' counts and shares take in part of that weight.", "These states are calculated without spin–orbit coupling, which would split Pt 5d and W 5d."], "caution": "The crystal's structure or ground state is in some doubt; see the notes after the results.", "structure": {"cell": {"a": 2.771, "c": 11.983}, "sites": [["W", "2a", 0, 0, 0], ["Pt", "4e", 0, 0, 0.3411]], "relaxed_in": "r²SCAN", "starting_structure": "a calculated one from the Alexandria database"}, "values": {"filled_shells": {"W 5d": {"electrons_per_atom": 4.9, "centre_eV": -3.55, "lower_mark_eV": -6.7, "upper_mark_eV": -0.7}, "Pt 5d": {"electrons_per_atom": 8.9, "centre_eV": -4.14, "lower_mark_eV": -6.6, "upper_mark_eV": -1.6}}, "states_at_the_fermi_level_per_eV_per_atom": 0.61, "mean_states_per_eV_per_atom_in_ranges_from_the_fermi_level": {"−1.5 to 0 eV": 0.62, "−0.3 to 0 eV": 0.54, "0 to 0.3 eV": 0.69, "0 to 1.5 eV": 0.64}, "shares_at_the_fermi_level_percent": {"Pt 5d": 48, "W 5d": 42, "the rest": 10}, "states_at_the_fermi_level_per_eV_per_atom_of_its_element": {"W 5d": 0.77, "Pt 5d": 0.44}}, "ground_state": {"method": "r²SCAN", "program": "our DFT code", "energy_above_hull_meV_per_atom": 52, "magnetic_order": "none"}, "notes_on_the_results": {"notes": ["Within 1.5 eV of the Fermi level the density of states, per eV and atom and averaged over about 0.1 eV, is highest (0.74) at the lower end of that range. Within 1.5 eV of the Fermi level it is lowest (0.53) at −0.20 eV.", "The remaining notes are on the crystal's structure and ground state.", "The crystal lies 52 meV per atom above another structure of this formula, one from the Materials Project in space group Immm."]}, "run_times": {"this_property": ["Our DFT code, r²SCAN single point with density of states (3 atoms, 13×13×13 k-mesh, 24×24×24 k-mesh for the density of states): 40 s on 4 vCPUs (Intel Xeon)."]}}